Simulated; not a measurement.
{"formula": "MoFe2Ni9", "space_group": "P4/mmm", "property": "relaxed structure and formation energy", "method": {"name": "r²SCAN", "program": "dft", "known_error": "On magnetic metals in our tests, it missed measured formation enthalpies by 0.08 eV per atom and volumes by 2% on average. Its competing phases and elements may have used any of our builds. Put on one zero, their energies agreed within 0.13 meV per atom in nine of ten, but about one magnetic run in fifty ended in another state."}, "notes": ["A learned potential took the relaxation's first steps, and DFT finished it. No distortion of lower symmetry was looked for, except any that an order of spins or orbitals brings, so the crystal may be unstable against one.", "The hull is built from a list of measured and predicted phases of these elements, in the same method. Most of those were relaxed by a learned potential and then loosely by DFT, which in a few left the potential's cell as it was.", "In our tests the cohesive energies of 22 transition metals missed by 0.4 eV per atom on average, and a compound carries its elements' errors in proportion.", "The states at the Fermi level are averaged over about 0.1 eV.", "A label such as Ni1 counts that element's sites, in the structure's order.", "The formation energy is relative to bcc Mo, ferromagnetic bcc Fe and ferromagnetic fcc Ni.", "Our list of phases has no other structure of this formula, so none was compared.", "r²SCAN puts the magnetic metals Cr, Fe and Co too low in energy beside many of their compounds, so one that has been made can seem unstable, most of all where that element is among its competing phases. In our tests, the formation energies of CoSb, Co₂P, Zr₂Co, HfCo₂, FeGe, FeSi and Cr₃Si lay about 0.1 to 0.2 eV per atom above measured ones, but those of Pt's alloys with Cr or Fe (CrPt₃, FePt, FePt₃ and Fe₃Pt) lay about as far below.", "r²SCAN can give a metal moments that are too large, or that the real one lacks, and can choose the wrong order."], "caution": "Some of these results are doubtful; see the notes after them.", "structure": {"cell": {"a": 3.542, "c": 10.626}, "sites": [["Mo", "1a", 0, 0, 0], ["Fe", "2g", 0, 0, 0.3386], ["Ni", "1c", 0.5, 0.5, 0], ["Ni", "2e", 0, 0.5, 0.5], ["Ni", "2h", 0.5, 0.5, 0.3352], ["Ni", "4i", 0, 0.5, 0.1703]], "relaxed_in": "r²SCAN", "before_relaxation": {"source": "a calculated one from the Alexandria database", "space_group": "P4/mmm", "cell": {"a": 3.578, "c": 10.728}, "sites": [["Mo", "1a", 0, 0, 0], ["Fe", "2g", 0, 0, 0.339], ["Ni", "1c", 0.5, 0.5, 0], ["Ni", "2e", 0, 0.5, 0.5], ["Ni", "2h", 0.5, 0.5, 0.3352], ["Ni", "4i", 0, 0.5, 0.1697]]}}, "values": {"formation_energy_eV_per_atom": -0.06, "energy_above_hull_meV_per_atom": 45, "cohesive_energy_eV_per_atom": 4.8, "band_gap_eV": 0.0, "states_at_fermi_level_per_eV_per_atom": 0.65, "unenhanced_sommerfeld_coefficient_mJ_per_K2_per_mol_of_atoms": 1.53, "density_g_per_cm3": 9.17, "volume_Å3_per_atom": 11.11, "magnetic_order": "ferromagnetic", "kind_of_order_is_decided_in_this_method": false, "net_moment_μB_per_formula_unit": 10.98, "dimensions_of_bonding": 3, "is_polar": false, "nearest_neighbours_Å": {"Fe–Ni": 2.47, "Ni–Ni": 2.49, "Mo–Ni": 2.5}, "neighbours": {"Mo": "12 Ni (4 at 2.50 and 8 at 2.53 Å) [cuboctahedron]", "Fe": "12 Ni (4 at 2.47, 4 at 2.50 and 4 at 2.52 Å) [cuboctahedron]", "Ni1": "4 Mo at 2.50 Å and 8 Ni at 2.53 Å [cuboctahedron]", "Ni2": "4 Fe at 2.47 Å and 8 Ni (4 at 2.49 and 4 at 2.50 Å) [cuboctahedron]", "Ni3": "8 Ni at 2.49 Å and 4 Fe at 2.50 Å [cuboctahedron]", "Ni4": "8 Ni (2 at 2.49, 4 at 2.50 and 2 at 2.53 Å), 2 Fe at 2.52 Å and 2 Mo at 2.53 Å [cuboctahedron]"}, "shortest_distances_of_other_pairs_Å": {"Fe–Fe": 3.43, "Mo–Mo": 3.54, "Mo–Fe": 3.6}, "lowest_mixture_of_other_formulas": [{"formula": "FeNi3", "space_group": "Pm-3m", "share_of_atoms": 0.667, "formation_energy_eV_per_atom": -0.13, "structure_is_from": "the Materials Project"}, {"formula": "MoNi3", "space_group": "Pmmn", "share_of_atoms": 0.333, "formation_energy_eV_per_atom": -0.054, "structure_is_from": "the Materials Project"}], "energy_above_that_mixture_meV_per_atom": 45}, "notes_on_the_results": {"notes": ["The magnetic order is undecided, since the lowest states are too close to rank with confidence."]}, "run_times": {"relaxation_and_ground_state": ["The learned potential PET-OMat, first guess at the structure, which DFT may not use (12 atoms): 9 s on 4 vCPUs (AMD EPYC).", "r²SCAN single point, 5 runs (12 atoms): from 6 s (256 k-points, light settings) to 15 s (256 k-points, spin-polarised, light settings) on 4 vCPUs (AMD EPYC), summing to 54 s.", "r²SCAN single point, 14 runs (spin-polarised): from 9 s (24 atoms, 128 k-points, light settings) to 53 s (24 atoms, 392 k-points) on 16 vCPUs (Intel Xeon), summing to 4.8 min.", "r²SCAN relaxation, 2 runs (spin-polarised): 10 s (12 atoms, 288 k-points, 5 steps) and 44 s (24 atoms, 144 k-points, 4 steps) on 16 vCPUs (Intel Xeon).", "r²SCAN single point with band energies (12 atoms, 784 k-points, bands at 164 k-points, spin-polarised): 32 s on 16 vCPUs (Intel Xeon).", "Together these used 1.7 vCPU-hours."]}}